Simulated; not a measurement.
{"series": "Loss of L from InBr3L as a neutral molecule, in the gas", "what_changes": "the ligand L", "about": "These values are gathered from the members' own records, and the series may have further members that aren't given here. A pair of members is compared in the methods that have both. The methods disagree on it if two put it in opposite orders, each by more than any stated margin, and it's otherwise too close to tell if one is within that margin. Signs are counted likewise. A percentage is null where the mean size is within the margin. Agreement between methods doesn't show that they're right.", "quantities": [{"quantity": "the reaction's enthalpy at 298 K, in kJ/mol", "methods_and_checks": ["Single points, in Gaussian bases, on PBE0-D3(BJ) structures, with shared vibrational and spin–orbit terms. CCSD(T) is in a triple-zeta basis, with MP2's correction to quadruple zeta. A member may never have been made. The check that follows covers only the members that are marked as within it. On 25 measured binding enthalpies of neutral ligands (mostly CO on transition metals, and amines and ethers on group 13), ωB97M-V is off by a mean of 13 kJ/mol (12%), and misses the marks that were set beforehand."], "members": [{"member": "InBr3(C2H4) (L = C2H4, ethylene)", "note": "It's within the check.", "ωB97M-V": 48.7, "PBE0-D3(BJ)": 48.2, "r²SCAN-D4": 48.1, "ωB97M(2)": 48.5, "CCSD(T)": 47.1}, {"member": "InBr3(CO) (L = CO, carbonyl)", "note": "It's within the check.", "ωB97M-V": 26.7, "PBE0-D3(BJ)": 28.1, "r²SCAN-D4": 29.6, "ωB97M(2)": 28.8, "CCSD(T)": 26.8}, {"member": "InBr3(PH3) (L = PH3, phosphine)", "note": "It's within the check.", "ωB97M-V": 59.3, "PBE0-D3(BJ)": 65.2, "r²SCAN-D4": 62.5, "ωB97M(2)": 62.5, "CCSD(T)": 60.4}, {"member": "InBr3(PMe3) (L = PMe3, trimethylphosphine)", "note": "It's within the check.", "ωB97M-V": 134.0, "PBE0-D3(BJ)": 143.7, "r²SCAN-D4": 138.4, "ωB97M(2)": 137.2, "CCSD(T)": 135.1}, {"member": "InBr3(AsH3) (L = AsH3, arsine)", "note": "It's within the check.", "ωB97M-V": 48.7, "PBE0-D3(BJ)": 53.3, "r²SCAN-D4": 49.1, "ωB97M(2)": 52.7, "CCSD(T)": 49.5}, {"member": "InBr3(NH3) (L = NH3, ammine)", "note": "It's within the check.", "ωB97M-V": 112.4, "PBE0-D3(BJ)": 110.7, "r²SCAN-D4": 112.3, "ωB97M(2)": 114.0, "CCSD(T)": 111.9}, {"member": "InBr3(NH2Me) (L = NH2Me, methylamine)", "note": "It's within the check.", "ωB97M-V": 128.1, "PBE0-D3(BJ)": 125.5, "r²SCAN-D4": 127.0, "ωB97M(2)": 130.9, "CCSD(T)": 130.6}, {"member": "InBr3(NHMe2) (L = NHMe2, dimethylamine)", "note": "It's within the check.", "ωB97M-V": 137.7, "PBE0-D3(BJ)": 133.5, "r²SCAN-D4": 134.3, "ωB97M(2)": 141.4, "CCSD(T)": 142.8}, {"member": "InBr3(NMe3) (L = NMe3, trimethylamine)", "note": "It's within the check.", "ωB97M-V": 143.0, "PBE0-D3(BJ)": 136.6, "r²SCAN-D4": 137.0, "ωB97M(2)": 147.2, "CCSD(T)": 150.0}, {"member": "InBr3(py) (L = py, pyridine)", "note": "It's within the check.", "ωB97M-V": 127.3, "PBE0-D3(BJ)": 124.6, "r²SCAN-D4": 125.5, "ωB97M(2)": 132.0, "CCSD(T)": 131.4}, {"member": "InBr3(NCMe) (L = NCMe, acetonitrile)", "note": "It's within the check. ", "ωB97M-V": 79.3, "PBE0-D3(BJ)": 76.4, "r²SCAN-D4": 79.2, "ωB97M(2)": 81.7, "CCSD(T)": 79.7}, {"member": "InBr3(OH2) (L = OH2, aqua)", "note": "It's within the check.", "ωB97M-V": 72.8, "PBE0-D3(BJ)": 68.2, "r²SCAN-D4": 73.5, "ωB97M(2)": 72.4, "CCSD(T)": 70.0}, {"member": "InBr3(OMe2) (L = OMe2, dimethyl ether)", "note": "It's within the check.", "ωB97M-V": 92.4, "PBE0-D3(BJ)": 84.1, "r²SCAN-D4": 87.9, "ωB97M(2)": 94.5, "CCSD(T)": 95.7}, {"member": "InBr3(thf) (L = thf, tetrahydrofuran)", "note": "It's within the check.", "ωB97M-V": 105.3, "PBE0-D3(BJ)": 96.5, "r²SCAN-D4": 100.9, "ωB97M(2)": 107.5, "CCSD(T)": 108.5}, {"member": "InBr3(SMe2) (L = SMe2, dimethyl sulfide)", "note": "It's within the check.", "ωB97M-V": 103.4, "PBE0-D3(BJ)": 106.6, "r²SCAN-D4": 105.2, "ωB97M(2)": 105.6, "CCSD(T)": 104.6}], "agreement": {"margin": 4.0, "all methods": {"on_each_member's_sign": {"agree": 15, "disagree": 0}, "on_each_pair's_order": {"agree": 96, "disagree": 2, "too_close_to_tell": 7}}, "PBE0-D3(BJ) against ωB97M-V": {"on_each_member's_sign": {"agree": 15, "disagree": 0}, "on_each_pair's_order": {"agree": 98, "disagree": 1, "too_close_to_tell": 6}, "mean_difference": -1.19, "mean_absolute_difference_as_percent_of_the_mean_size": 4.8, "mean_absolute_difference_in_changes_between_members_as_percent_of_their_mean_size": 14.1}, "r²SCAN-D4 against ωB97M-V": {"on_each_member's_sign": {"agree": 15, "disagree": 0}, "on_each_pair's_order": {"agree": 99, "disagree": 0, "too_close_to_tell": 6}, "mean_difference": -0.573, "mean_absolute_difference_as_percent_of_the_mean_size": 2.5, "mean_absolute_difference_in_changes_between_members_as_percent_of_their_mean_size": 8.2}, "ωB97M(2) against ωB97M-V": {"on_each_member's_sign": {"agree": 15, "disagree": 0}, "on_each_pair's_order": {"agree": 101, "disagree": 0, "too_close_to_tell": 4}, "mean_difference": 2.52, "mean_absolute_difference_as_percent_of_the_mean_size": 2.7, "mean_absolute_difference_in_changes_between_members_as_percent_of_their_mean_size": 3.8}, "CCSD(T) against ωB97M-V": {"on_each_member's_sign": {"agree": 15, "disagree": 0}, "on_each_pair's_order": {"agree": 99, "disagree": 0, "too_close_to_tell": 6}, "mean_difference": 1.67, "mean_absolute_difference_as_percent_of_the_mean_size": 2.5, "mean_absolute_difference_in_changes_between_members_as_percent_of_their_mean_size": 6.8}}}, {"quantity": "the length of the bond that breaks, in Å", "methods_and_checks": ["Relaxed in PBE0-D3(BJ), in the DFT code. On 33 measured gas-phase bond lengths, PBE0-D3(BJ) is off by a mean of 0.009 Å (0.5%), and passes the marks that were set beforehand."], "members": [{"member": "InBr3(CO) (L = CO, carbonyl)", "PBE0-D3(BJ)": 2.613}, {"member": "InBr3(PH3) (L = PH3, phosphine)", "PBE0-D3(BJ)": 2.71}, {"member": "InBr3(PMe3) (L = PMe3, trimethylphosphine)", "PBE0-D3(BJ)": 2.586}, {"member": "InBr3(AsH3) (L = AsH3, arsine)", "PBE0-D3(BJ)": 2.81}, {"member": "InBr3(NH3) (L = NH3, ammine)", "PBE0-D3(BJ)": 2.295}, {"member": "InBr3(NH2Me) (L = NH2Me, methylamine)", "PBE0-D3(BJ)": 2.282}, {"member": "InBr3(NHMe2) (L = NHMe2, dimethylamine)", "PBE0-D3(BJ)": 2.281}, {"member": "InBr3(NMe3) (L = NMe3, trimethylamine)", "PBE0-D3(BJ)": 2.292}, {"member": "InBr3(py) (L = py, pyridine)", "PBE0-D3(BJ)": 2.266}, {"member": "InBr3(NCMe) (L = NCMe, acetonitrile)", "PBE0-D3(BJ)": 2.304}, {"member": "InBr3(OH2) (L = OH2, aqua)", "PBE0-D3(BJ)": 2.314}, {"member": "InBr3(OMe2) (L = OMe2, dimethyl ether)", "PBE0-D3(BJ)": 2.276}, {"member": "InBr3(thf) (L = thf, tetrahydrofuran)", "PBE0-D3(BJ)": 2.241}, {"member": "InBr3(SMe2) (L = SMe2, dimethyl sulfide)", "PBE0-D3(BJ)": 2.628}]}]}